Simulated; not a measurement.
{"formula": "Hf7TiO16", "space_group": "P-1", "property": "Seebeck coefficient against doping and temperature", "of": {"carriers": "holes"}, "method": {"name": "Boltzmann equation at a constant relaxation time, on HSE06's bands without spin–orbit coupling, as our own script fitted them to its levels and r²SCAN's", "program": "The DFT code and BoltzTraP2 26.3.1", "known_error": "In our only tests with gaps over 1 eV in r²SCAN, on three oxides and TiCoSb, whose gaps reach 2.2 eV, it fell short of all 14 measured coefficients, typically by a third. Those tests were with spin–orbit coupling."}, "notes": ["BoltzTraP2 interpolated the bands from 298 k-points that symmetry leaves distinct, and misses further points near the edges by about 2 meV.", "Each mass is that of one parabolic band with as many holes and the same conductivity or Seebeck coefficient.", "The values without an axis are for grains of all orientations side by side. In so low a symmetry the axes are the conductivity's principal ones, which are found anew at each doping and temperature.", "While one sign of carrier conducts, the coefficient depends on how the relaxation time changes with energy, and not on its length. The second set of values has scattering in proportion to the density of states, which in doped crystals missed measurements by more, nearly always falling short, and sometimes had the wrong sign.", "The highest power factor is sought among the dopings of 10¹⁷ to 10²¹ per cm³ that give the coefficient the carriers' own sign, and leave the Fermi level within 0.5 eV of the gap.", "Doping only moves the Fermi level in the static crystal's bands, which is crude at 10²¹ per cm³. Phonon drag and polarons are left out, and whether the crystal can be so doped or so heated isn't calculated.", "The remaining notes are on the crystal's structure and ground state.", "In a wide-gap oxide of Ti, V, Nb, Ta, Mo or W, the gap in r²SCAN is typically 0 to 15% below the measured edge of absorption, by our tests."], "caution": "Some of these results are doubtful; see the notes after them.", "structure": {"cell": {"a": 8.411, "b": 8.476, "c": 9.424, "alpha": 111.07, "beta": 107.69, "gamma": 104.98}, "sites": [["Hf", "2i", 0.1209, 0.3688, 0.0363], ["Hf", "2i", 0.124, 0.8671, 0.5358], ["Hf", "2i", 0.1643, 0.1606, 0.2839], ["Hf", "2i", 0.3313, 0.8396, 0.2135], ["Hf", "2i", 0.3337, 0.3446, 0.7198], ["Hf", "2i", 0.3742, 0.1289, 0.9658], ["Hf", "2i", 0.3745, 0.6322, 0.4668], ["Ti", "2i", 0.1717, 0.6536, 0.778], ["O", "2i", 0.0878, 0.8821, 0.1413], ["O", "2i", 0.0891, 0.3914, 0.6436], ["O", "2i", 0.0993, 0.3963, 0.266], ["O", "2i", 0.1119, 0.9006, 0.7664], ["O", "2i", 0.1325, 0.0999, 0.4898], ["O", "2i", 0.1333, 0.595, 0.9847], ["O", "2i", 0.2387, 0.6975, 0.6185], ["O", "2i", 0.244, 0.2041, 0.1148], ["O", "2i", 0.2573, 0.7997, 0.391], ["O", "2i", 0.2608, 0.303, 0.8926], ["O", "2i", 0.3617, 0.8979, 0.0081], ["O", "2i", 0.3671, 0.4058, 0.5154], ["O", "2i", 0.3897, 0.1007, 0.7346], ["O", "2i", 0.3894, 0.6017, 0.2362], ["O", "2i", 0.4049, 0.6212, 0.8593], ["O", "2i", 0.4131, 0.1202, 0.3599]], "relaxed_in": "r²SCAN", "starting_structure": "an ordered model of a disordered alloy, made by putting other elements into a structure from the Materials Project or the Crystallography Open Database and relaxing it with the learned potential PET-OMat"}, "values": {"net_doping_per_cm3": [1e+18, 1e+19, 1e+20, 1e+21], "seebeck_coefficient_microvolt_per_K": {"300 K": [676, 478, 283, 97], "600 K": [738, 540, 342, 144], "900 K": [770, 571, 373, 174]}, "seebeck_coefficient_with_scattering_by_density_of_states_microvolt_per_K": {"300 K": [618, 421, 234, 92], "600 K": [711, 512, 316, 126], "900 K": [744, 546, 348, 150]}, "seebeck_coefficient_by_axis_microvolt_per_K": {"best conducting": {"300 K": [689, 490, 295, 107], "600 K": [738, 540, 341, 134], "900 K": [758, 559, 360, 156]}, "second": {"300 K": [667, 469, 274, 82], "600 K": [731, 532, 334, 140], "900 K": [768, 570, 372, 177]}, "third": {"300 K": [630, 432, 240, 102], "600 K": [788, 590, 397, 237], "900 K": [854, 656, 458, 265]}}, "conductivity_over_relaxation_time_1e18_per_ohm_m_s": {"300 K": [0.011, 0.11, 1.1, 11], "600 K": [0.01, 0.1, 1.0, 9.7], "900 K": [0.0091, 0.091, 0.9, 8.4]}, "conductivity_over_relaxation_time_by_axis_1e18_per_ohm_m_s": {"best conducting": {"300 K": [0.017, 0.17, 1.8, 19], "600 K": [0.017, 0.17, 1.7, 17], "900 K": [0.015, 0.15, 1.5, 13]}, "second": {"300 K": [0.014, 0.14, 1.4, 13], "600 K": [0.012, 0.12, 1.2, 11], "900 K": [0.01, 0.1, 1.0, 9.3]}, "third": {"300 K": [0.0021, 0.021, 0.2, 1.3], "600 K": [0.0019, 0.019, 0.19, 1.9], "900 K": [0.0023, 0.023, 0.23, 2.5]}}, "fermi_level_below_the_valence_band_top_eV": {"300 K": [-0.13, -0.07, -0.01, 0.08], "600 K": [-0.33, -0.21, -0.08, 0.06], "900 K": [-0.53, -0.36, -0.17, 0.03]}, "conductivity_mass_in_electron_masses": {"300 K": [2.5, 2.5, 2.5, 2.6], "600 K": [2.7, 2.7, 2.7, 2.9], "900 K": [3.1, 3.1, 3.1, 3.4]}, "seebeck_mass_in_electron_masses": {"300 K": [4.1, 4.1, 4.1, 3.5], "600 K": [3.3, 3.3, 3.3, 2.9], "900 K": [2.8, 2.8, 2.8, 2.6]}, "highest_power_factor_over_relaxation_time_1e10_W_per_m_K2_s": {"300 K": 13, "600 K": 21, "900 K": 26}, "doping_at_that_power_factor_per_cm3": {"300 K": 4e+20, "600 K": 7e+20, "900 K": 9e+20}, "seebeck_coefficient_at_that_power_factor_microvolt_per_K": {"300 K": 162, "600 K": 180, "900 K": 184}, "gap_of_these_bands_eV": 4.57}, "ground_state": {"method": "r²SCAN", "program": "dft", "energy_above_hull_meV_per_atom": 16, "magnetic_order": "none"}, "notes_on_the_results": {"notes": ["The bands are r²SCAN's, corrected by a fit to HSE06's own levels at 36 k-points. Near the edges the fit misses a point that is left out of it by about 1 meV, on average.", "The bands have a gap of 4.57 eV, against a gap of 3.30 eV in r²SCAN.", "Within 0.3 eV of their top, the valence bands have maxima at Γ (one valley), at Γ (one valley, 0.17 eV lower) and at a point near k = (0.1, −0.17, 0.29) (2 valleys, 0.24 eV lower). Here k is in the reciprocal axes of the conventional cell. Valleys with a barrier of under 15 meV between them count as one.", "These bands leave out spin–orbit coupling, which in so large a cell could need more than the 108 GiB of memory that we gave a run. It would change the coefficient wherever it splits or moves a band's edge. In the DFT code's r²SCAN, the bands have a gap of 3.30 eV with it, and a gap of 3.30 eV without."]}, "run_times": {"this_property": ["r²SCAN single point with band energies, 8 runs (48 atoms, 3×3×3 k-mesh): from 22 s (bands at 6 k-points) to 54 s (bands at 54 k-points) on 16 vCPUs (AMD EPYC), summing to 5.8 min.", "Gaussian-process model of a hybrid's correction to the bands, 3 runs: 2 to 4 s each on 4 vCPUs (AMD EPYC), summing to 9 s.", "HSE06 single point with band energies, 5 runs (48 atoms, 8 k-points, bands at 6 k-points, light settings): 69 to 79 s each on 16 vCPUs (AMD EPYC), summing to 6.2 min.", "BoltzTraP2, band interpolation and Boltzmann transport (48 atoms, 28 bands, 298 irreducible k-points): 8 s on 4 vCPUs (AMD EPYC).", "BoltzTraP2, band interpolation and search for valleys (48 atoms, 28 bands, 298 irreducible k-points): 3 s on 4 vCPUs (AMD EPYC).", "Together these used 3.2 vCPU-hours."]}}